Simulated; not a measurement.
{"series": "adsorption of a growth species, as the crystal changes (reaction: InCl(g) → InCl*; face: (001)-β2(2×4); cover: none)", "what_changes": "the crystal", "about": "These values are gathered from the members' own records, and the series may have further members that aren't given here. A pair of members is compared in the methods that have both. The methods disagree on it if two put it in opposite orders, each by more than any stated margin, and it's otherwise too close to tell if one is within that margin. Signs are counted likewise. A percentage is null where the mean size is within the margin. Agreement between methods doesn't show that they're right.", "quantities": [{"quantity": "the adsorption energy, in eV", "methods_and_checks": ["Plane-wave PAW DFT on slabs in the DFT code, with no zero-point terms. A learned potential proposed the structures, r²SCAN+rVV10 converged them, and any other method is a single point on those. This sort of step hasn't been checked against measurements. Where 17 of our saddles' energies from the gas were set against experiments, mostly for small molecules on silicon and metals, r²SCAN+rVV10 was off by 0.38 eV on average (70% of their mean size), and too low in 16. On the same structures the error was 0.30 eV (55%) in rev-vdW-DF2, 0.28 eV (51%) in RPBE. RPBE has no dispersion term, so can put a state that dispersion binds, as it does a large adsorbed molecule, far too high. The methods' agreement is therefore also counted without it."], "members": [{"member": "GaAs", "note": "Its own record lists a doubt. It opens a bond of the surface's as it binds.", "r²SCAN+rVV10": -2.25, "HSE06-D3(BJ)": -2.43, "rev-vdW-DF2": -1.65, "RPBE": -0.82, "ωB97M-V": -2.28}, {"member": "InAs", "note": "Its own record lists a doubt. It opens a bond of the surface's as it binds.", "r²SCAN+rVV10": -2.33, "HSE06-D3(BJ)": -2.5, "rev-vdW-DF2": -1.69, "RPBE": -0.96}], "agreement": {"margin": 0.03, "all methods but RPBE": {"on_each_member's_sign": {"agree": 2, "disagree": 0}, "on_each_pair's_order": {"agree": 1, "disagree": 0}}, "all methods": {"on_each_member's_sign": {"agree": 2, "disagree": 0}, "on_each_pair's_order": {"agree": 1, "disagree": 0}}, "HSE06-D3(BJ) against r²SCAN+rVV10": {"on_each_member's_sign": {"agree": 2, "disagree": 0}, "on_each_pair's_order": {"agree": 1, "disagree": 0}, "mean_difference": -0.175, "mean_absolute_difference_as_percent_of_the_mean_size": 7.6, "mean_absolute_difference_in_changes_between_members_as_percent_of_their_mean_size": 12.5}, "rev-vdW-DF2 against r²SCAN+rVV10": {"on_each_member's_sign": {"agree": 2, "disagree": 0}, "on_each_pair's_order": {"agree": 1, "disagree": 0}, "mean_difference": 0.62, "mean_absolute_difference_as_percent_of_the_mean_size": 27.1, "mean_absolute_difference_in_changes_between_members_as_percent_of_their_mean_size": 50.0}, "RPBE against r²SCAN+rVV10": {"on_each_member's_sign": {"agree": 2, "disagree": 0}, "on_each_pair's_order": {"agree": 1, "disagree": 0}, "mean_difference": 1.4, "mean_absolute_difference_as_percent_of_the_mean_size": 61.1, "mean_absolute_difference_in_changes_between_members_as_percent_of_their_mean_size": 75.0}}}]}